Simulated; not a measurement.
{"material": "amorphous Ge₃₅Sb₂₄Te₂₉S₁₂", "nominal_atomic_percent": {"Ge": 35.0, "S": 12.0, "Sb": 24.0, "Te": 29.0}, "how_its_cells_were_made": "A learned potential (a NEP) cooled 6 melts of about 100 atoms (starting temperature 1200 K) at 0.7 K/ps, under 0.3 GPa, and another, PET-MAD, annealed them. VASP, in r²SCAN+rVV10 without spin, then relaxed each glass's atoms and volume at 0 K. The melts were cooled under a load, which was chosen to bring six trial glasses near their measured densities. So fast a quench leaves more disorder than a real glass has, and the composition may really crystallise or unmix.", "cell": "Number 2 of 6. One cell's values scatter about the glass's.", "atoms_in_the_cell": {"Ge": 35, "S": 12, "Sb": 24, "Te": 29}, "structure": {"method": "A learned potential's quench, last relaxed in r²SCAN+rVV10 by our DFT code.", "cubic_cell_side_angstrom": 14.445, "positions_angstrom": {"Ge": [[13.57, 1.34, 9.94], [12.09, 12.82, 9.0], [2.68, 6.1, 1.03], [10.03, 9.04, 5.71], [7.57, 8.71, 2.81], [11.4, 10.09, 7.51], [9.67, 5.22, 11.44], [10.82, 10.63, 2.39], [5.46, 10.33, 6.24], [11.22, 12.06, 13.48], [13.8, 13.12, 1.81], [7.57, 6.71, 4.31], [5.79, 10.18, 10.75], [13.84, 5.34, 12.71], [3.34, 7.49, 9.16], [9.43, 8.73, 1.12], [9.69, 13.77, 5.22], [2.05, 7.3, 6.96], [14.34, 14.28, 12.78], [9.7, 7.42, 12.61], [2.3, 11.18, 11.59], [5.42, 3.12, 3.49], [12.4, 7.31, 9.3], [7.68, 3.04, 11.01], [14.12, 9.09, 9.64], [13.23, 10.58, 5.17], [4.98, 0.11, 6.92], [11.94, 6.08, 1.49], [5.88, 10.04, 14.19], [4.12, 11.84, 10.01], [0.36, 12.56, 11.03], [8.29, 10.18, 13.76], [11.25, 1.8, 3.35], [0.98, 8.13, 3.19], [5.1, 5.34, 12.32]], "S": [[8.03, 4.98, 9.91], [12.58, 6.92, 7.13], [11.74, 0.1, 10.45], [5.0, 12.12, 13.97], [9.31, 3.28, 12.55], [10.71, 1.37, 5.62], [5.63, 3.06, 11.98], [5.03, 8.87, 12.46], [4.15, 5.48, 9.97], [0.04, 1.95, 11.93], [0.72, 5.53, 9.37], [1.82, 8.15, 0.96]], "Sb": [[4.93, 0.36, 1.44], [2.41, 3.67, 9.61], [5.02, 1.6, 9.13], [6.63, 1.46, 5.22], [8.46, 3.36, 6.4], [5.0, 9.17, 2.11], [1.13, 14.28, 9.05], [8.59, 4.34, 3.65], [4.36, 14.17, 11.24], [8.19, 11.28, 11.24], [0.47, 2.79, 1.31], [0.19, 5.26, 6.96], [12.18, 4.97, 10.56], [3.44, 8.08, 4.88], [2.93, 13.52, 5.53], [3.13, 11.25, 7.53], [7.34, 14.16, 3.03], [7.81, 0.85, 9.53], [6.11, 2.93, 0.82], [5.12, 5.62, 4.66], [0.75, 9.62, 7.22], [12.68, 11.01, 10.89], [2.66, 11.39, 14.27], [7.15, 13.9, 12.03]], "Te": [[1.8, 14.09, 0.15], [13.8, 13.37, 7.1], [5.29, 6.45, 1.32], [1.06, 10.83, 3.67], [6.42, 12.53, 7.72], [8.35, 10.62, 4.45], [9.87, 12.38, 7.75], [2.35, 3.09, 6.92], [5.99, 4.64, 7.15], [13.97, 1.41, 3.56], [2.71, 4.5, 13.43], [1.73, 8.52, 11.22], [8.59, 1.7, 1.22], [11.91, 8.46, 3.9], [8.56, 7.12, 6.66], [12.2, 0.02, 14.3], [12.38, 7.59, 13.01], [11.37, 4.57, 3.89], [9.32, 6.1, 0.62], [5.82, 8.42, 8.82], [12.97, 10.67, 0.59], [12.44, 3.15, 8.4], [10.18, 8.69, 9.58], [12.46, 3.78, 0.09], [3.25, 1.61, 3.33], [1.27, 4.92, 2.97], [9.0, 12.35, 0.65], [11.86, 12.77, 3.91], [4.85, 12.14, 4.03]]}}, "density": {"method": "The volume that VASP's r²SCAN+rVV10 gave after the learned potential's quench.", "known_error": "It was about 4% under the measured density in 32 chalcogenide glasses and films.", "g_per_cm3": 5.26}, "thermal_conductivity": {"method": "Calculated by the harmonic theory of Allen and Feldman, in r²SCAN+rVV10 without spin, by our plane-wave PAW DFT code. That relaxed the cell's atoms again at its volume, to 0.003 eV/Å, and found its force constants by perturbation theory, at 300 eV and Γ. They were interpolated to 4×4×4 wavevectors. The long-ranged forces of the Born charges are left out in this cell, where the filled and empty levels at that k-point, which may be a defect's, lie within 0.5 eV, and the levels there are smeared by 0.05 eV. A mode's diffusivity sums its couplings to the others by the heat flux, and we gave that sum's delta function a Gaussian's standard deviation of 0.38 meV, which is four spacings of the lower half of the modes. The modes have Bose–Einstein statistics, and the structure is frozen at every temperature. Anharmonicity, the long free paths of sound waves, any electrons' heat and a film's interfaces are left out.", "known_error": "It usually reads low, and it failed its check on changes. For about 35 chalcogenide glasses and films at room temperature, it gave a median of about 0.75 of the measured value, and 0.6 to 1.15 for eight in ten. Most bulk selenides read about 0.7, as did Ge₂Sb₂Te₅, the best-measured film, while one laboratory's films and two Te-rich glasses mostly read high. It followed the changes among bulk Ge–Ga–Se glasses, but among like tellurides it did worse than assuming none. Other temperatures are unchecked, and many such glasses soften or crystallise below 600 K.", "at_300_k_w_per_m_k": 0.141, "along_x_y_and_z_at_300_k_w_per_m_k": [0.133, 0.154, 0.135], "by_temperature_w_per_m_k": {"100 K": 0.13, "150 K": 0.136, "200 K": 0.139, "250 K": 0.14, "300 K": 0.141, "400 K": 0.141, "500 K": 0.142, "600 K": 0.142}}, "run_times": ["r²SCAN+rVV10 relaxation, perturbation theory and Allen–Feldman sums in our DFT code (100 atoms): 843 s on 16 vCPUs (AMD EPYC)."]}